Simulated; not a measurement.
{"formula": "YSeF", "space_group": "P2_1/m", "property": "large polarons", "method": {"name": "r²SCAN, by Fröhlich's model and Feynman's solution of it, from the band masses, the Born charges and the vibrations at Γ", "program": "dft", "known_error": "In our tests on six simple semiconductors and halides, the electrons' coupling lay within 20% of the value that follows from measurements in five (listed by Devreese, arXiv:cond-mat/0004497) and was half of it in CuCl (whose measured phonon we took from memory), and holes, edges of d or f bands and compounds of Pb, Bi or Po weren't tested."}, "notes": ["Spin–orbit coupling is left out. Where an edge is made of the levels of Se, other than s levels, it can change that carrier's mass severalfold, and the other values change with the mass.", "Masses are in electron masses, at the polar phonons' energy from each band edge, and α is the Fröhlich coupling. The model leaves out short-range forces, which can trap a carrier whatever its α.", "Here k is in the reciprocal vectors of the cell that is given.", "The remaining notes are on the crystal's structure and ground state.", "The gap in r²SCAN is typically 20 to 30% too narrow, by our tests."], "caution": "Some of these results are doubtful; see the notes after them.", "values": {"electron_frohlich_coupling": null, "electron_polaron_binding_meV": null, "electron_polaron_mass_m_e": null, "hole_frohlich_coupling": 2.16, "hole_polaron_binding_meV": 80, "hole_polaron_mass_m_e": 1.0, "mean_longitudinal_polar_phonon_meV": 36}, "structure": {"cell": {"a": 9.982, "b": 4.086, "c": 13.033, "beta": 104.73}, "sites": [["Y", "2e", 0.0389, 0.25, 0.3799], ["Y", "2e", 0.377, 0.25, 0.8864], ["Y", "2e", 0.5443, 0.25, 0.3726], ["Y", "2e", 0.8831, 0.25, 0.8609], ["Se", "2e", 0.1602, 0.25, 0.9885], ["Se", "2e", 0.3289, 0.25, 0.4819], ["Se", "2e", 0.5868, 0.25, 0.7708], ["Se", "2e", 0.7579, 0.25, 0.2642], ["F", "2e", 0.0859, 0.25, 0.2062], ["F", "2e", 0.5503, 0.25, 0.0444], ["F", "2e", 0.9128, 0.25, 0.6935], ["F", "2e", 1.0189, 0.25, 0.5501]], "relaxed_in": "r²SCAN", "starting_structure": "a calculated one from the Materials Project"}, "ground_state": {"method": "r²SCAN", "program": "dft", "energy_above_hull_meV_per_atom": 12, "magnetic_order": "none"}, "notes_on_the_results": {"notes": ["ε∞ is 4.85 and ε₀ is 13.3, and 1/ε∞ − 1/ε₀, as a mean over directions, is 0.131. The longitudinal polar modes that screen most lie between 26 and 46 meV.", "Electrons, at Γ: the conductivity mass is 0.89, and α uses ⟨√m⟩² = 1.7. Summed over the polar modes, α is 3.35, and with a mean phonon of 36 meV the length √(ħ/2mω) is 7.9 Å. The polaron is bound by 127 meV, and its mass is 4.4. With the band's anisotropy, the coupling is taken to add to the polaron's mass as α = 5.41 would in a round band. By direction and band, the masses run from about 0.35 to 33 or more, so one mass stands for them only roughly. None of these numbers for the electrons counts as a value, since in r²SCAN another valley at the zone-boundary point k = (0, 0.5, 0), or a flat stretch of the band, lies within 0.05 eV of their edge, and the model leaves that out.", "Holes, at Γ: the conductivity mass is 0.59, and α uses ⟨√m⟩² = 0.71. Summed over the polar modes, α is 2.16, and with a mean phonon of 36 meV the length √(ħ/2mω) is 12.2 Å. The polaron is bound by 80.0 meV, and its mass is 1.0. With the band's anisotropy, the coupling is taken to add to the polaron's mass as α = 2.76 would in a round band. By direction and band, the masses run from about 0.27 to 1.4 or more, so one mass stands for them only roughly."]}, "run_times": {"this_property": ["r²SCAN DFPT Γ-point phonons, permittivity and Born charges with their ground state (24 atoms, 36 k-points, further k-points of its own for the field's response): 3.0 min on 16 vCPUs (AMD EPYC).", "r²SCAN single point with band energies, 4 runs (24 atoms, 18 k-points): from 10 s (bands at 16 k-points) to 34 s (bands at 105 k-points) on 16 vCPUs (AMD EPYC), summing to 64 s.", "Together these used 64 vCPU-minutes."]}}